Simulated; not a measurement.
{"formula": "LiSr2Fe2N3", "space_group": "C2/c", "property": "effective masses", "method": {"name": "r²SCAN without spin–orbit coupling or phonons, as the bare bands' conductivity masses, averaged over each edge's carriers at 300 K", "program": "The DFT code and BoltzTraP2 26.3.1", "known_error": "We have no test on magnets, whose masses depend strongly on the functional."}, "notes": ["A carrier's mass is the harmonic mean over directions.", "The distance to the next band is the least at one k-point, among the states within 0.1 eV of the edge.", "The moments are held in their order, which a real crystal may have lost at 300 K. Another order, even of nearly the same energy, can halve or double a heavy mass.", "Coordinates of k are in the reciprocal axes of the conventional cell.", "The remaining notes are on the crystal's structure and ground state.", "r²SCAN can choose the wrong magnetic order, or give one to a crystal that really has none."], "caution": "Some of these results are doubtful; see the notes after them.", "structure": {"cell": {"a": 6.56, "b": 11.387, "c": 6.558, "beta": 93.45}, "sites": [["Li", "4e", 0, 0.1855, 0.25], ["Sr", "8f", 0.2452, 0.0664, 0.901], ["Fe", "8f", 0.1305, 0.2956, 0.6076], ["N", "4e", 0, 0.5878, 0.25], ["N", "8f", 0.1375, 0.1389, 0.5152]], "relaxed_in": "r²SCAN", "starting_structure": "a calculated one from the Materials Project"}, "values": {"electron_mass_mₑ": 1.6, "electron_masses_by_direction_mₑ": {"at 19° from [101]": 0.66, "at 19° from [10−1]": 4.7, "along b": 7.0}, "electron_density_of_states_mass_mₑ": 4.1, "effective_density_of_conduction_states_at_300_K_per_cm3": 2.1e+20, "conduction_bottom_at": "near k = (0.27, 1, −0.48)", "distance_to_the_next_conduction_band_of_its_spin_eV": 0.26, "hole_mass_mₑ": 0.95, "hole_masses_by_direction_mₑ": {"at 6° from [10−1]": 0.39, "along b": 2.2, "at 6° from [101]": 7.7}, "hole_density_of_states_mass_mₑ": 1.8, "effective_density_of_valence_states_at_300_K_per_cm3": 5.9e+19, "valence_top_at": "Γ", "distance_to_the_next_valence_band_of_its_spin_eV": 0.84}, "ground_state": {"method": "r²SCAN", "program": "dft", "energy_above_hull_meV_per_atom": 0, "magnetic_order": "antiferromagnetic"}, "notes_on_the_results": {"notes": ["The gap of these bands, 0.68 eV, is well under HSE06's, 1.45, but HSE06 can overstate the gaps of such compounds, so either may be the nearer.", "The remaining notes are on the crystal's structure and ground state.", "Without a U, the gap in r²SCAN of a compound with moments on an open d shell can be several times too narrow."]}, "run_times": {"this_property": ["r²SCAN single point with band energies, 7 runs (16 atoms, 180 k-points, spin-polarised): from 21 s (bands at 1 k-point) to 77 s (bands at 294 k-points) on 16 vCPUs (AMD EPYC), summing to 5.3 min.", "BoltzTraP2, band interpolation and Boltzmann transport (16 atoms, 6 bands, 608 irreducible k-points): 41 s on 4 vCPUs (Intel Xeon).", "Together these used 87 vCPU-minutes."]}}